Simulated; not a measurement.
{"formula": "CsLi2BS3", "space_group": "Pnma", "property": "spin–orbit splittings at the band edges", "method": {"name": "r²SCAN with spin–orbit coupling", "program": "dft", "known_error": "In our tests on 11 semiconductors with no atom heavier than tellurium, r²SCAN's split-off energies were typically 5% under the measured ones (in Carrier and Wei, arXiv:cond-mat/0403409), while its gaps are usually too narrow, and its spin splittings have had only one test against measurement (Sakano et al., arXiv:1205.3005)."}, "notes": ["The bands, and so the gap, were made self-consistent with spin–orbit coupling, with no atom moved.", "The crystal has an inversion, which with time reversal keeps every level twofold, so no band's spins are split.", "Coordinates of k are in the reciprocal axes of the conventional cell.", "The remaining notes are on the crystal's structure and ground state.", "The gap in r²SCAN is typically 20 to 30% too narrow, by our tests."], "structure": {"cell": {"a": 10.023, "b": 8.005, "c": 8.074}, "sites": [["Cs", "4c", 0.0053, 0.25, 0.0578], ["Li", "8d", 0.1319, 0.038, 0.5356], ["B", "4c", 0.3316, 0.25, 0.846], ["S", "4c", 0.4596, 0.25, 0.0106], ["S", "8d", 0.23, 0.549, 0.2749]], "relaxed_in": "r²SCAN", "starting_structure": "a measured one from the Crystallography Open Database"}, "values": {"r²SCAN_gap_without_the_coupling_eV": 3.52, "r²SCAN_gap_with_the_coupling_eV": 3.52, "valence_top_at": "Γ", "conduction_bottom_at": "near k = (0, 0, 0.33)", "valence_spin_splitting_meV": 0, "valence_spin_splitting_coefficient_α_eV_Å": 0, "conduction_spin_splitting_meV": 0, "conduction_spin_splitting_coefficient_α_eV_Å": 0}, "ground_state": {"method": "r²SCAN", "program": "dft", "energy_above_hull_meV_per_atom": 0, "magnetic_order": "none"}, "notes_on_the_results": {"notes": ["Without the coupling, neither edge is a threefold level that lies clear of the other bands, so no split-off energy is given."]}, "run_times": {"this_property": ["r²SCAN+SOC single point with band energies (28 atoms, 3×3×3 k-mesh, with a search for the band edges over many further k-points): 24 s on 16 vCPUs (AMD EPYC)."]}}